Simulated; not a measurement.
{"formula": "SrHgTi2O6", "space_group": "C2/c", "property": "Bader charges", "method": {"name": "r²SCAN, with Bader's analysis of the density", "program": "our DFT code", "known_error": "In our tests on over 100 crystals, our DFT code's and VASP's mean charges of an element differed by 0.01 e in the median, and by about 0.3 e at most, in perchlorates, where our DFT code's match a calculation with all the electrons."}, "notes": ["Sites are numbered by element in the order of the structure's list, and are given only where an element's atoms differ by 0.05 e or more.", "A Bader charge is not an oxidation state: in a salt it's usually smaller, and in an alloy it also counts how the atoms share the space.", "Our own script averages the atoms' charges, and gives any maximum of the density on a bond between two like atoms of a non-metal or metalloid to those atoms.", "The values leave out spin–orbit coupling.", "The remaining notes are on the crystal's structure and ground state.", "In a wide-gap oxide of Ti, V, Nb, Ta, Mo or W, the gap in r²SCAN is typically 0 to 15% below the measured edge of absorption, by our tests."], "values": {"mean_charges_e": {"Sr": 1.67, "Hg": 1.03, "Ti": 2.26, "O": -1.2}, "charges_of_unlike_sites_e": {"O1": -1.12, "O2": -1.27, "O3": -1.22}, "mean_basin_volumes_Å3": {"Sr": 17.4, "Hg": 22.4, "Ti": 7.9, "O": 16.2}}, "structure": {"cell": {"a": 9.521, "b": 11.102, "c": 6.4, "beta": 114.94}, "sites": [["Sr", "4e", 0, 0.0978, 0.25], ["Hg", "4e", 0, 0.7469, 0.25], ["Ti", "8f", 0.1508, 0.4265, 0.1919], ["O", "8f", 0.1091, 0.268, 0.0987], ["O", "8f", 0.1139, 0.4595, 0.4556], ["O", "8f", 0.1454, 0.0712, 0.6757]], "relaxed_in": "r²SCAN", "starting_structure": "a calculated one from the Alexandria database"}, "ground_state": {"method": "r²SCAN", "program": "our DFT code", "energy_above_hull_meV_per_atom": 63, "magnetic_order": "none"}, "run_times": {"this_property": ["Our DFT code, r²SCAN single point with Bader charges (20 atoms, 120 k-points): 15 s on 16 vCPUs (Intel Xeon)."]}}